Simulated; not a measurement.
{"formula": "Ag4Zn4Al", "space_group": "I4/mmm", "property": "plasma frequency and Fermi velocity", "method": {"name": "r²SCAN", "program": "The DFT code and BoltzTraP2 26.3.1", "known_error": "In our tests on 28 metals, its plasma frequencies missed the measured ones by 13% in the median and were mostly too high, most of all in the magnets Fe and FeSn, at 1.7 and 2.6 times the measured."}, "notes": ["BoltzTraP2 interpolated the bands from 357 irreducible k-points. The sums over the Fermi surface are at 300 K, without spin–orbit coupling. The plasma frequency is Drude's, unscreened. All electrons are taken to have one mean free path λ, which isn't calculated. Correlations that make electrons heavier are left out."], "values": {"plasma_frequency_eV": 7.51, "rms_fermi_velocity_1e5_m_per_s": 13.1, "resistivity_times_mean_free_path_1e-16_ohm_m2": 11.8, "lowest_plasma_frequency_eV": 7.03, "highest_plasma_frequency_eV": 8.38, "resistivity_times_mean_free_path_along_best_axis_1e-16_ohm_m2": 9.76, "resistivity_times_mean_free_path_along_worst_axis_1e-16_ohm_m2": 13.2}, "structure": {"cell": {"a": 8.653, "c": 3.729}, "sites": [["Ag", "8h", 0.3355, 0.3355, 0], ["Zn", "8i", 0.3407, 0, 0], ["Al", "2a", 0, 0, 0]], "relaxed_in": "r²SCAN", "starting_structure": "a calculated one from the Alexandria database"}, "ground_state": {"method": "r²SCAN", "program": "dft", "energy_above_hull_meV_per_atom": 34, "magnetic_order": "none"}, "notes_on_the_results": {"notes": ["The plasma frequency is 7.03 eV in the ab plane and 8.38 along c, with a root mean square of 7.51. On their own k-mesh, these sums have 0.20 states per eV and atom at the Fermi level.", "The resistivity times λ is 13.2 × 10⁻¹⁶ Ω m² in the ab plane and 9.76 along c, with a harmonic mean of 11.8."]}, "run_times": {"this_property": ["r²SCAN single point with band energies (9 atoms, 375 k-points, bands at 78 k-points): 16 s on 4 vCPUs (AMD EPYC).", "r²SCAN single point with band energies, 4 runs (9 atoms, 375 k-points): from 8 s (bands at 159 k-points) to 13 s (bands at 320 k-points) on 16 vCPUs (AMD EPYC), summing to 44 s.", "BoltzTraP2, band interpolation and Boltzmann transport, 3 runs (9 atoms, 5 bands): from 9 s (78 irreducible k-points) to 11 s (357 irreducible k-points) on 4 vCPUs (AMD EPYC), summing to 29 s.", "Together these used 15 vCPU-minutes."]}}